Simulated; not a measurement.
{"formula": "MnPd12Ag3", "space_group": "P4/mmm", "property": "vacancy", "of": {"defect": "Ag vacancy", "site": ["Ag", "2g", 0, 0, 0.2481], "charge": 0}, "method": {"name": "r²SCAN supercell, relaxed in a fixed cell", "program": "dft", "known_error": "In 25 pure metals the vacancy's energy was 0.3 eV from the measured one on average and up to 1.1 eV off; no alloy or metallic compound was checked, and of magnetic compounds only two oxides, whose O vacancies were 0.3 and 0.9 eV too high."}, "notes": ["It is in a ferromagnetic supercell of 80 atoms that repeats every 8.8 Å.", "In the compound the chemical potential of Ag is at most its element's, and wherever it is lower, the vacancy costs less by as much.", "An element's sites are numbered in the order in which the structure lists them.", "The remaining notes are on the crystal's structure and ground state.", "r²SCAN can give a metal moments that are too large, or that the real one lacks, and can choose the wrong order."], "caution": "The crystal's structure or ground state is in some doubt; see the notes after the results.", "structure": {"cell": {"a": 3.941, "c": 15.759}, "sites": [["Mn", "1a", 0, 0, 0], ["Pd", "1c", 0.5, 0.5, 0], ["Pd", "1d", 0.5, 0.5, 0.5], ["Pd", "2h", 0.5, 0.5, 0.2475], ["Pd", "4i", 0, 0.5, 0.121], ["Pd", "4i", 0, 0.5, 0.3741], ["Ag", "1b", 0, 0, 0.5], ["Ag", "2g", 0, 0, 0.2481]], "relaxed_in": "r²SCAN", "starting_structure": "a calculated one from the Alexandria database"}, "values": {"formation_energy_with_its_atom_put_in_its_element_eV": 1.48, "the_same_with_no_atom_moved_eV": 1.62, "element_as": "fcc Ag (space group Fm-3m)", "change_of_net_moment_muB": 0.5}, "ground_state": {"method": "r²SCAN", "program": "dft", "energy_above_hull_meV_per_atom": 12, "magnetic_order": "ferromagnetic", "kind_of_order_is_decided_in_this_method": false}, "notes_on_the_results": {"notes": ["Of the sites that DFT relaxed, the cheapest is Ag2.", "Relaxing moves the nearest atoms: 12 Pd by 0.06 Å inwards.", "A learned potential (PET-OMat) gave DFT its first guesses, and found no other low minimum by pushing the atoms around this vacancy. Also relaxed: Ag1, 0.04 eV higher (its largest move is Pd's 0.07 Å).", "The remaining notes are on the crystal's structure and ground state.", "The magnetic order is undecided, since the lowest states are too close to rank with confidence."]}, "run_times": {"this_property": ["The learned potential PET-OMat, relaxations of a supercell with a vacancy (79 atoms, 2 defect positions): 36 s on 16 vCPUs (Intel Xeon).", "r²SCAN relaxation in a fixed cell, 3 runs (18 k-points, spin-polarised): from 2.6 min (79 atoms, 3 steps) to 5.7 min (80 atoms, 4 steps) on 16 vCPUs (AMD EPYC), summing to 13 min.", "r²SCAN single point, 4 runs (spin-polarised): from 2.4 min (79 atoms, 18 k-points) to 16 min (79 atoms, 120 k-points) on 16 vCPUs, summing to 27 min.", "r²SCAN single point (16 atoms, 90 k-points, spin-polarised): 52 s on 4 vCPUs (AMD EPYC).", "r²SCAN single point (79 atoms, 120 k-points, spin-polarised): 25 min on 32 vCPUs (Intel Xeon).", "Together these used 24 vCPU-hours.", "Its runs, timed or not, include those on the perfect crystal, but not any shared ones behind its element's energy."]}}